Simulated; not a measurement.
{"material": "amorphous SiO₂/largely crystalline HfO₂ with an oxide layer of 50% La and 50% Lu, at 3.6×10¹⁴ cations/cm²", "family": "thinner and thicker dipole layers between amorphous silica and largely crystalline hafnia", "design": {"dopant": "Lu", "codopant": "La", "share": 50, "cations": 4}, "added_cations_1e14_per_cm2": {"La": 1.81, "Lu": 1.81}, "method": "Learned potentials made this structure. NEP89 quenched the two films, and PET-MAD relaxed them, and then, with every mass set to 25 u, melted the middle of the stack at 5000 K, held it at 3200 K for 4.5 ps, cooled it to 1400 K in 9 ps and then to 100 K, and relaxed it. r²SCAN at 500 eV (PAW, Γ point, dipole correction) then relaxed it for up to 12 steps, towards 0.12 eV/Å. Atoms tagged 0 stayed where the potentials put them, and those tagged 2 moved as one body. The undoped stacks' and crystalline oxides' values were calculated beforehand in the DFT code, with the same PAW files. A threshold shift is the vacuum step of a blank, which is the same stack with a layer of HfO₂, less this stack's. The blank's layer has as many cations as this one. What HSE06 adds to the blank is taken from a blank with eight. No cell was tested for whether bonds still join the silica to the hafnia.", "check_against_measurements": "At this dose the method failed its check. With La, Al and Y, mean shifts from the blank were 0.165 V off, where predicting no shift gives 0.166, though the three came out in the measured order. From the stack with no layer, which wasn't the check's zero, they were 0.05 V off. The measured values were interpolated or scaled from other doses, and the other elements and quantities are unchecked at this one. Measured with La alone, in other stacks: −55 mV for each 10¹⁴/cm² (Suarez-Segovia et al., IEEE Electron Device Letters), and −0.35 V from a cap of unknown dose (Sato et al., VLSI Symposium 2008). No measured shift was compared for Lu.", "limits": "There is no silicon channel, gate metal or fixed charge, and the layer was put at the interface by hand. The potentials have no explicit long-range electrostatics. PET-MAD's energies favour large dipoles more than r²SCAN's do, so it probably exaggerates differences between layers. The slab's free faces can set its gap. The melt's height is fixed by an assumed volume for each oxide, which the added thickness mostly repeats.", "note": "This is one small glass. Its step scatters from glass to glass by 0.6 to 1.2 V, depending on the layer, so only the mean of many is a prediction. A state's shares are as the DFT code divides it among the atoms, and another division would give other shares.", "zero_of_the_shifts": "The blank only adds HfO₂ to HfO₂, which should shift nothing, yet its vacuum step lies 0.21 ± 0.05 V from that of the stack with no layer, for an unknown cause. So the zero of these shifts is unsure by about that much, and those from the blank were mostly more negative than the measured ones.", "threshold_shift_of_all_cells_V": {"mean": -0.319, "standard_error": 0.07, "cells": 128, "mean_from_the_stack_with_no_layer": -0.106}, "r2SCAN": {"vacuum_step_hafnia_less_silica_eV": -2.1, "slab_gap_eV": 4.138, "highest_filled_state_shares": {"O": 0.89, "Si": 0.03, "Hf": 0.01, "La": 0.0, "Lu": 0.07}, "lowest_empty_state_shares": {"O": 0.39, "Si": 0.0, "Hf": 0.61, "La": 0.0, "Lu": 0.0}, "threshold_shift_V": 0.502, "largest_force_left_eV_per_angstrom": 0.106, "dopants": {"La": {"effective_coordination_number": 4.7, "oxygen_bond_angstrom": 2.391, "share_of_its_oxygens_on_Si": 0.44, "share_of_its_oxygens_on_Hf": 0.56}, "Lu": {"effective_coordination_number": 4.34, "oxygen_bond_angstrom": 2.141, "share_of_its_oxygens_on_Si": 0.78, "share_of_its_oxygens_on_Hf": 0.22}}, "Si_O_Si_bridges": 43, "oxygens_on_one_Si": 10, "O_O_bonds": 0}, "structure_from_the_learned_potentials": {"cell_angstrom": [10.5, 10.5, 28.0], "elements": "O O Si O O Si O Si Si O O O Si O O O O O O O O O O Si O O O O O Si Si O Si Si O O O O Si O O O O Si Si O Si Si Si O O Si Si O Si O O O Si O O O Si O Si O O Si O O O Si O O Hf O O O Hf O Hf O O O O O O Hf O O Hf O O O O O Hf O Hf O Hf O Hf O Hf Hf O Hf Hf Hf O Hf O O Hf O O Hf O Hf O Hf O O O O O O O O Hf Hf O Hf O O O O Hf O Hf O O O O O O La O O La Lu Lu O", "tags": "1011100100000111101111000110011001011110001000101000001011010010000110101212212112111221121111211222112222122221212121221122122111121112222112121111111111", "positions_angstrom": [[6.314, 7.365, 11.108], [4.267, 9.809, 8.863], [9.671, 2.351, 10.446], [8.237, 9.015, 11.711], [1.558, 7.147, 13.512], [1.011, 0.326, 6.816], [6.202, 9.382, 6.943], [5.707, 1.423, 12.263], [4.406, 6.244, 7.285], [1.91, 1.123, 5.714], [3.037, 5.492, 7.675], [6.726, 3.792, 5.255], [10.164, 8.204, 6.703], [0.993, 6.231, 10.191], [2.202, 10.352, 13.522], [0.327, 1.206, 10.209], [8.528, 2.484, 11.621], [7.624, 4.59, 7.673], [2.889, 0.681, 10.393], [2.631, 7.705, 18.719], [10.312, 3.836, 10.553], [1.196, 9.227, 10.49], [8.337, 10.475, 7.933], [10.288, 6.881, 9.245], [7.386, 8.302, 8.982], [2.083, 3.928, 9.432], [0.475, 4.391, 14.191], [5.408, 3.419, 7.537], [9.9, 5.67, 8.239], [4.321, 10.419, 10.337], [5.281, 7.97, 12.217], [10.489, 1.35, 7.521], [3.357, 1.663, 6.241], [1.217, 4.64, 10.575], [8.288, 2.269, 6.601], [4.01, 0.921, 15.242], [1.931, 4.408, 11.993], [5.292, 5.966, 17.11], [7.764, 7.983, 10.562], [9.252, 4.658, 5.751], [2.946, 2.609, 7.522], [0.332, 9.541, 6.09], [4.314, 9.16, 11.43], [2.288, 4.052, 7.85], [7.985, 3.82, 6.283], [8.599, 2.178, 9.237], [7.373, 3.718, 11.534], [4.647, 9.438, 7.322], [1.501, 0.093, 9.717], [0.233, 6.815, 6.068], [1.908, 10.267, 8.04], [6.268, 4.406, 8.526], [8.918, 1.454, 7.84], [4.84, 5.424, 5.919], [1.914, 4.032, 13.601], [10.433, 8.205, 8.317], [3.948, 7.068, 12.618], [6.688, 4.02, 10.054], [7.622, 9.087, 7.596], [9.072, 7.007, 10.339], [4.16, 0.255, 6.469], [5.475, 5.844, 8.493], [3.105, 1.111, 13.907], [4.175, 7.852, 7.075], [10.364, 5.351, 6.706], [8.543, 8.26, 6.544], [1.026, 4.237, 6.849], [3.036, 6.634, 13.979], [7.918, 4.93, 12.412], [4.233, 2.712, 5.325], [5.62, 0.819, 10.729], [5.255, 3.833, 5.94], [8.486, 4.324, 15.506], [6.537, 0.758, 22.685], [6.677, 2.656, 18.569], [6.54, 4.257, 22.694], [1.286, 0.756, 22.685], [7.779, 7.488, 18.135], [2.581, 9.498, 22.316], [2.756, 0.734, 18.844], [6.555, 6.014, 18.63], [9.307, 2.506, 20.926], [5.716, 0.784, 18.897], [0.271, 2.524, 16.999], [6.149, 2.999, 12.375], [8.978, 7.758, 22.737], [6.585, 6.004, 20.733], [3.964, 4.3, 17.458], [5.341, 4.221, 19.087], [6.582, 9.508, 20.728], [1.394, 6.014, 18.579], [0.179, 0.762, 19.005], [2.723, 5.852, 17.038], [7.857, 4.463, 18.463], [6.586, 2.514, 20.731], [8.888, 7.95, 15.172], [9.462, 4.11, 17.237], [1.334, 6.002, 20.733], [2.584, 2.502, 22.319], [6.538, 7.759, 22.686], [6.647, 9.34, 18.562], [8.241, 2.193, 17.422], [7.833, 9.504, 22.311], [4.053, 9.5, 20.926], [10.42, 0.756, 21.211], [7.834, 2.504, 22.315], [8.369, 9.867, 17.742], [7.834, 6.005, 22.318], [2.582, 6.0, 22.32], [10.419, 7.755, 21.212], [3.727, 7.752, 22.743], [4.091, 0.668, 17.188], [3.732, 4.25, 22.745], [4.186, 1.364, 12.725], [5.168, 7.752, 21.215], [0.118, 7.802, 19.019], [4.056, 6.002, 20.932], [9.654, 0.736, 16.95], [1.285, 7.752, 22.688], [10.422, 4.255, 21.216], [3.669, 7.487, 15.177], [1.566, 9.506, 18.594], [8.978, 0.752, 22.736], [9.305, 9.506, 20.92], [2.923, 9.533, 17.039], [3.726, 0.747, 22.738], [1.336, 2.512, 20.732], [3.034, 2.54, 17.146], [0.131, 4.231, 19.043], [10.303, 6.034, 17.085], [3.959, 7.713, 17.101], [5.173, 4.254, 21.219], [2.644, 4.271, 18.972], [1.585, 2.463, 18.623], [2.255, 2.502, 13.949], [4.058, 2.504, 20.932], [1.332, 9.503, 20.729], [8.981, 4.253, 22.739], [5.167, 0.752, 21.213], [5.389, 7.737, 19.107], [9.45, 7.971, 17.087], [1.289, 4.254, 22.693], [5.602, 2.766, 16.901], [9.306, 6.005, 20.929], [6.06, 8.456, 13.502], [5.414, 9.396, 17.041], [3.088, 5.019, 14.226], [7.24, 2.446, 14.956], [6.713, 0.743, 13.316], [0.3, 9.508, 16.937], [9.432, 5.889, 13.856], [2.176, 8.768, 12.251], [7.854, 9.462, 13.735], [8.744, 0.676, 15.177]]}, "structure_after_r2SCAN": {"cell_angstrom": [10.5, 10.5, 28.0], "elements": "O O Si O O Si O Si Si O O O Si O O O O O O O O O O Si O O O O O Si Si O Si Si O O O O Si O O O O Si Si O Si Si Si O O Si Si O Si O O O Si O O O Si O Si O O Si O O O Si O O Hf O O O Hf O Hf O O O O O O Hf O O Hf O O O O O Hf O Hf O Hf O Hf O Hf Hf O Hf Hf Hf O Hf O O Hf O O Hf O Hf O Hf O O O O O O O O Hf Hf O Hf O O O O Hf O Hf O O O O O O La O O La Lu Lu O", "tags": "1011100100000111101111000110011001011110001000101000001011010010000110101212212112111221121111211222112222122221212121221122122111121112222112121111111111", "positions_angstrom": [[6.278, 7.348, 11.063], [4.267, 9.809, 8.863], [9.645, 2.364, 10.453], [8.164, 9.061, 11.644], [1.444, 7.125, 13.303], [1.011, 0.326, 6.816], [6.202, 9.382, 6.943], [5.465, 1.573, 12.157], [4.406, 6.244, 7.285], [1.91, 1.123, 5.714], [3.037, 5.492, 7.675], [6.726, 3.792, 5.255], [10.164, 8.204, 6.703], [0.999, 6.243, 10.167], [2.059, 10.475, 13.352], [0.293, 1.217, 10.22], [8.485, 2.502, 11.621], [7.624, 4.59, 7.673], [2.807, 0.625, 10.398], [2.159, 7.912, 18.486], [10.284, 3.85, 10.534], [1.082, 9.216, 10.437], [8.337, 10.475, 7.933], [10.288, 6.881, 9.245], [7.386, 8.302, 8.982], [2.076, 3.929, 9.436], [0.321, 4.571, 14.202], [5.408, 3.419, 7.537], [9.9, 5.67, 8.239], [4.257, 10.424, 10.312], [5.224, 7.936, 12.158], [10.489, 1.35, 7.521], [3.357, 1.663, 6.241], [1.189, 4.654, 10.554], [8.288, 2.269, 6.601], [3.844, 1.09, 15.044], [1.853, 4.463, 12.001], [4.856, 6.149, 16.817], [7.736, 7.971, 10.54], [9.252, 4.658, 5.751], [2.946, 2.609, 7.522], [0.332, 9.541, 6.09], [4.289, 9.183, 11.422], [2.288, 4.052, 7.85], [7.985, 3.82, 6.283], [8.599, 2.178, 9.237], [7.351, 3.741, 11.486], [4.647, 9.438, 7.322], [1.427, 0.087, 9.692], [0.233, 6.815, 6.068], [1.908, 10.267, 8.04], [6.268, 4.406, 8.526], [8.918, 1.454, 7.84], [4.84, 5.424, 5.919], [1.718, 4.124, 13.598], [10.433, 8.205, 8.317], [3.899, 6.993, 12.499], [6.661, 3.978, 10.022], [7.622, 9.087, 7.596], [9.068, 7.014, 10.348], [4.16, 0.255, 6.469], [5.475, 5.844, 8.493], [2.901, 1.269, 13.738], [4.175, 7.852, 7.075], [10.364, 5.351, 6.706], [8.543, 8.26, 6.544], [1.026, 4.237, 6.849], [2.915, 6.657, 13.829], [7.865, 5.003, 12.28], [4.233, 2.712, 5.325], [5.477, 0.933, 10.657], [5.255, 3.833, 5.94], [8.128, 4.488, 15.261], [6.033, 0.957, 22.398], [6.211, 2.89, 18.29], [6.036, 4.457, 22.408], [0.782, 0.955, 22.399], [7.298, 7.686, 17.873], [2.077, 9.698, 22.03], [2.297, 0.922, 18.612], [6.079, 6.2, 18.348], [8.803, 2.705, 20.639], [5.245, 0.996, 18.593], [-0.15, 2.716, 16.754], [6.076, 3.09, 12.316], [8.474, 7.957, 22.451], [6.081, 6.204, 20.447], [3.507, 4.512, 17.097], [4.841, 4.433, 18.802], [6.078, 9.707, 20.441], [0.939, 6.211, 18.297], [-0.286, 0.961, 18.752], [2.271, 6.116, 16.763], [7.388, 4.669, 18.191], [6.082, 2.713, 20.445], [8.626, 8.108, 14.963], [9.023, 4.288, 17.004], [0.83, 6.201, 20.447], [2.08, 2.701, 22.032], [6.034, 7.958, 22.4], [6.211, 9.519, 18.295], [7.803, 2.375, 17.199], [7.329, 9.704, 22.025], [3.55, 9.7, 20.639], [9.916, 0.955, 20.925], [7.33, 2.703, 22.029], [7.932, 10.05, 17.489], [7.33, 6.204, 22.032], [2.078, 6.199, 22.034], [9.915, 7.954, 20.926], [3.223, 7.951, 22.457], [3.679, 0.836, 16.98], [3.228, 4.449, 22.459], [3.931, 1.71, 12.558], [4.664, 7.951, 20.929], [-0.359, 8.001, 18.76], [3.552, 6.201, 20.646], [9.24, 0.93, 16.737], [0.782, 7.951, 22.402], [9.919, 4.454, 20.929], [3.437, 7.669, 14.945], [1.124, 9.705, 18.334], [8.474, 0.951, 22.45], [8.801, 9.705, 20.633], [2.497, 9.727, 16.779], [3.222, 0.946, 22.452], [0.832, 2.711, 20.445], [2.631, 2.696, 16.889], [-0.327, 4.425, 18.792], [9.858, 6.217, 16.845], [3.539, 7.918, 16.888], [4.669, 4.453, 20.933], [2.176, 4.482, 18.626], [1.154, 2.662, 18.352], [1.952, 2.574, 13.92], [3.555, 2.704, 20.645], [0.828, 9.702, 20.443], [8.478, 4.452, 22.452], [4.664, 0.951, 20.927], [4.895, 7.924, 18.815], [9.014, 8.171, 16.898], [0.785, 4.454, 22.407], [5.202, 3.078, 16.612], [8.802, 6.204, 20.643], [5.966, 8.421, 13.459], [4.996, 9.573, 16.791], [2.958, 5.057, 14.251], [6.834, 2.614, 14.772], [6.331, 0.777, 13.234], [-0.124, 9.704, 16.697], [9.28, 6.067, 13.717], [2.128, 8.816, 12.163], [7.662, 9.618, 13.607], [8.414, 0.863, 14.953]]}, "run_times": ["melt and quench of 2 cells with the learned potential PET-MAD, 64 runs (154 atoms): 2,233 to 4,545 s each on 4 vCPUs (AMD EPYC, Intel Xeon).", "r²SCAN relaxation, 128 runs (154 atoms): 103 to 852 s each on 16 vCPUs (AMD EPYC, Intel Xeon).", "HSE06 single point, 4 runs (154 atoms): 422 to 694 s each on 16 vCPUs (AMD EPYC)."]}